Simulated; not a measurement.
{"formula": "Rb2KWO3F3", "space_group": "Fmm2", "property": "relaxed structure and formation energy", "method": {"name": "r²SCAN", "program": "dft", "known_error": "On oxides and halides in our tests, it missed measured formation enthalpies by 0.07 eV per atom and volumes by 1% on average. Its competing phases and elements may have used any of our builds. Put on one zero, their energies agreed within 0.13 meV per atom in nine of ten, but about one magnetic run in fifty ended in another state."}, "notes": ["A learned potential took the relaxation's first steps, and DFT finished it. No distortion of lower symmetry was looked for, except any that an order of spins or orbitals brings, so the crystal may be unstable against one.", "The values with spin–orbit coupling rest on a further run, with no atom moved. All the others leave it out.", "The hull is built from a list of measured and predicted phases of these elements, in the same method. Most of those were relaxed by a learned potential and then loosely by DFT, which in a few left the potential's cell as it was.", "In our tests the cohesive energies of 22 transition metals missed by 0.4 eV per atom on average, and a compound carries its elements' errors in proportion.", "A label such as O1 counts that element's sites, in the structure's order.", "The formation energy is relative to bcc Rb, bcc K, bcc W, O₂ molecules and F₂ molecules.", "Our list of phases has no other structure of this formula, so none was compared.", "The relaxed crystal is itself among the listed phases, one from the Materials Project.", "In a wide-gap oxide of Ti, V, Nb, Ta, Mo or W, the gap in r²SCAN is typically 0 to 15% below the measured edge of absorption, by our tests."], "values": {"formation_energy_eV_per_atom": -2.671, "energy_above_hull_meV_per_atom": 77, "cohesive_energy_eV_per_atom": 4.82, "band_gap_eV": 3.67, "gap_is_direct": false, "least_direct_gap_eV": 3.76, "density_g_per_cm3": 4.61, "volume_Å3_per_atom": 17.96, "magnetic_order": "none", "formation_energy_with_spin_orbit_eV_per_atom": -2.666, "band_gap_with_spin_orbit_eV": 3.64, "least_direct_gap_with_spin_orbit_eV": 3.73, "dimensions_of_bonding": 3, "is_polar": true, "nearest_neighbours_Å": {"W–O": 1.76, "W–F": 1.98, "K–F": 2.51, "Rb–O": 3.0}, "neighbours": {"Rb": "6 O (2 at 3.00, 2 at 3.18 and 2 at 3.46 Å) and 6 F (2 at 3.10, 2 at 3.14 and 2 at 3.26 Å) [distorted RbO₆F₆ cuboctahedron]", "K": "3 F at 2.51 Å and 3 O (2 at 2.62 and 1 at 2.66 Å) [KF₃O₃ octahedron, angles 85 to 95°]", "W": "3 O (1 at 1.76 and 2 at 1.82 Å) and 3 F (2 at 1.98 and 1 at 2.17 Å) [WO₃F₃ octahedron, uneven bonds, angles 79 to 101°]", "O1": "1 W at 1.76 Å, 1 K at 2.66 Å and 4 Rb at 3.18 Å", "O2": "1 W at 1.82 Å, 1 K at 2.62 Å and 4 Rb (2 at 3.00 and 2 at 3.46 Å)", "F1 and F2": "1 W at 1.98 to 2.17 Å, 1 K at 2.51 Å and 4 Rb at 3.10 to 3.26 Å"}, "shortest_distances_of_other_pairs_Å": {"Rb–K": 3.82, "Rb–W": 3.86}, "lowest_mixture_of_other_formulas": [{"formula": "Rb3WO3F3", "space_group": "R3", "share_of_atoms": 0.667, "formation_energy_eV_per_atom": -2.742, "structure_is_from": "OQMD"}, {"formula": "K3WO3F3", "space_group": "R3", "share_of_atoms": 0.333, "formation_energy_eV_per_atom": -2.76, "structure_is_from": "OQMD"}], "energy_above_that_mixture_meV_per_atom": 77}, "structure": {"cell": {"a": 8.797, "b": 8.961, "c": 9.114}, "sites": [["Rb", "8b", 0.25, 0.25, 0], ["K", "4a", 0, 0, 0.2397], ["W", "4a", 0, 0, 0.7541], ["O", "4a", 0, 0, 0.9478], ["O", "8d", 0.203, 0, 0.7145], ["F", "4a", 0, 0, 0.5155], ["F", "8c", 0, 0.2198, 0.7377]], "relaxed_in": "r²SCAN", "before_relaxation": {"source": "a calculated one from the Materials Project", "space_group": "Fmm2", "cell": {"a": 9.044, "b": 9.137, "c": 9.242}, "sites": [["Rb", "8b", 0.25, 0.25, 0], ["K", "4a", 0, 0, 0.2437], ["W", "4a", 0, 0, 0.7582], ["O", "4a", 0, 0, 0.9545], ["O", "8d", 0.2032, 0, 0.7248], ["F", "4a", 0, 0, 0.5229], ["F", "8c", 0, 0.2199, 0.7426]]}}, "notes_on_the_results": {"notes": ["No moments survive from a start with parallel spins.", "The band gap is indirect, from Γ to the zone-boundary point k = (1, 0, 0). The least direct gap lies at Γ. Here k is in the reciprocal axes of the conventional cell."]}, "run_times": {"relaxation_and_ground_state": ["r²SCAN single point, 3 runs (10 atoms): from 11 s (45 k-points) to 21 s (4×4×4 k-mesh, spin-polarised) on 4 vCPUs (Intel Xeon), summing to 49 s.", "r²SCAN relaxation (10 atoms, 4×4×4 k-mesh, 6 steps): 19 s on 4 vCPUs (Intel Xeon).", "r²SCAN single point with band energies, 2 runs (10 atoms, 4×4×4 k-mesh): 12 s (bands at 15 k-points) and 21 s (bands at 87 k-points) on 4 vCPUs (Intel Xeon).", "r²SCAN+SOC single point with band energies (10 atoms, 45 k-points, bands at 11 k-points): 11 s on 16 vCPUs (Intel Xeon).", "Together these used 9.7 vCPU-minutes."]}}